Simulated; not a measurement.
{"formula": "VCoPdPt", "space_group": "I-4m2", "property": "optical response and colour of a metal", "method": {"name": "r²SCAN", "program": "dft", "known_error": "In our tests on 21 metals, its reflectance near 633 nm missed the measured one by 4 percentage points in the median, but by 19 to 28 in copper, TiN and AuAl₂, and in an earlier test by 38 in VN."}, "notes": ["The spectrum is that of independent particles, without local fields or spin–orbit coupling. The free electrons' damping isn't calculated, but taken as 0.1 eV. The transitions between bands are smeared by 0.1 eV, and their lifetimes, which would smooth peaks and dips, are left out.", "A reflectance is a flat surface's at normal incidence, and the colour is that of its mirror reflection in daylight. They and ε are means over polarisations. The film is free-standing and has that mean ε, and the sunlight is AM1.5G. The sphere is far smaller than the wavelength, and a value for a range is a mean over photon energy. The dip is the lowest clear local minimum from 390 to 750 nm, and its place is only rough.", "These are the figures of the magnetic order that is given, and can change much with that order. The plasma energy and colour can be far off if the moments are false.", "The lowest plasmon is taken as the first energy at which ε₁ rises through zero with an ε₂ under 2, or under 5 if that zero is sharp. The strongest peak of energy loss can lie far higher. Over 8 eV ε₁ often grazes zero, so the plasmon can be many eV wide, and another zero could have counted. Its energy hasn't been tested against measurement.", "The remaining notes are on the crystal's structure and ground state.", "r²SCAN puts the magnetic metals Cr, Fe and Co too low in energy beside many of their compounds, so one that has been made can seem unstable, most of all where that element is among its competing phases.", "r²SCAN can give a metal moments that are too large, or that the real one lacks, and can choose the wrong order."], "values": {"unscreened_plasma_energy_of_free_electrons_eV": 3.92, "polarisation_of_plasmon_and_onset": "none, as they are those of the mean ε", "lowest_plasmon_eV": 22.1, "interband_onset_eV": null, "reflectance_percent": {"450 nm": 60, "550 nm": 62, "633 nm": 64, "650 nm": 65}, "permittivity_at_633_nm": {"ε1": -4.7, "ε2": 33}, "dip_in_reflectance": {"wavelength_nm": 450, "reflectance_percent": 60}, "interband_ε2": {"0.5 eV": 51, "0.75 eV": 58, "1 eV": 52, "1.25 eV": 54, "1.5 eV": 48, "2 eV": 32, "3 eV": 22, "5 eV": 6.7}, "plasmonic_quality_−ε1/ε2_at_633_nm": 0.14, "colour_CIELAB": {"L*": 83, "a*": 0, "b*": 2, "C*": 2}, "sunlight_absorbed_by_an_opaque_piece_percent": 36, "daylight_through_a_10_nm_film_percent": 14, "width_of_hyperbolic_range_eV": 0.0, "absorption_of_a_small_sphere_in_water_um2_per_um3": {"400 to 700 nm": 9.8, "700 to 1350 nm": 2.8}, "mean_interband_ε2_from_800_to_2500_nm": 53}, "structure": {"cell": {"a": 3.802, "c": 7.595}, "sites": [["V", "2a", 0, 0, 0], ["Co", "2c", 0, 0.5, 0.25], ["Pd", "2b", 0, 0, 0.5], ["Pt", "2d", 0, 0.5, 0.75]], "relaxed_in": "r²SCAN", "starting_structure": "a calculated one from the Alexandria database"}, "ground_state": {"method": "r²SCAN", "program": "dft", "energy_above_hull_meV_per_atom": 83, "magnetic_order": "ferrimagnetic"}, "notes_on_the_results": {"notes": ["The mean ε₁ first rises through zero at 0.46 eV, but with an ε₂ of 64 that is too damped to count as a plasmon. The lowest zero that is sharp, or has little loss, is the plasmon at 22.10 eV.", "Up to 8 eV, the mean ε₂ of the transitions between bands has a local peak of 58 at 0.8 eV. It is already over 1 at 0.3 eV, the lowest energy that is looked at, so no onset is given. A clear window, in which it stays under 1 just above the plasmon, is looked for only where the plasmon lies under 5 eV.", "The absorption of a small sphere of it in water has no strong, clear peak between 0.5 and 5 eV, but rises to 76 μm² per μm³ by 5 eV. The sphere's plasmon needs ε₁ near −3.5 and a small ε₂.", "From 1.31 eV to 1.59 eV, ε₁ is negative for one polarisation and positive for another, and that is the widest of several such stretches. But to count as hyperbolic it has to be larger in size than ε₂ in both, and no such range is 0.05 eV wide. Within that stretch it comes nearest at 1.46 eV, where ε is 5.9 + 50i across c and −5.7 + 49i along c."]}, "run_times": {"this_property": ["r²SCAN single point with independent-particle optics (4 atoms, 3,888 k-points, 972-point k-mesh for the optics, 72 bands, k·p interpolation between the k-points, spin-polarised): 2.1 min on 4 vCPUs (AMD EPYC)."]}}